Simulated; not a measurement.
{"formula": "Ba2LaFe3O8", "space_group": "P4/mmm", "property": "effective masses", "method": {"name": "r²SCAN+U without spin–orbit coupling or phonons, as the bare bands' conductivity masses, averaged over each edge's carriers at 300 K", "program": "The DFT code and BoltzTraP2 26.3.1", "known_error": "We have no test on magnets, whose masses depend strongly on the functional and the U."}, "notes": ["A carrier's mass is the harmonic mean over directions.", "The distance to the next band is the least at one k-point, among the states within 0.1 eV of the edge.", "The moments are held in their order, which a real crystal may have lost at 300 K. Another order, even of nearly the same energy, can halve or double a heavy mass.", "Values are capped at 50 mₑ. A heavier mass is only rough, and the interpolation's noise can make it far too light.", "These masses can depend strongly on the U, and with the same U two codes differed by a quarter in one of our tests. Real carriers in such a crystal may hop as small polarons, which are left out.", "The remaining notes are on the crystal's structure and ground state.", "In our tests on oxides, the gap in r²SCAN with a U missed measured ones by 0.5 eV on average, and was about as often too wide as too narrow.", "r²SCAN+U can choose the wrong magnetic order, or give one to a crystal that really has none."], "caution": "Some of these results are doubtful; see the notes after them.", "structure": {"cell": {"a": 3.978, "c": 11.975}, "sites": [["Ba", "2g", 0, 0, 0.3411], ["La", "1a", 0, 0, 0], ["Fe", "1d", 0.5, 0.5, 0.5], ["Fe", "2h", 0.5, 0.5, 0.1685], ["O", "2e", 0, 0.5, 0.5], ["O", "2h", 0.5, 0.5, 0.3213], ["O", "4i", 0, 0.5, 0.1279]], "relaxed_in": "r²SCAN+U (U = 2.5 eV on Fe)", "starting_structure": "a guess, made by putting other elements into another crystal's structure, and relaxing or resizing it with learned potentials"}, "values": {"electron_mass_mₑ": 2.5, "electron_masses_by_direction_mₑ": {"in the ab plane": 1.7, "along c": 25}, "electron_density_of_states_mass_mₑ": 2.4, "effective_density_of_conduction_states_at_300_K_per_cm3": 9.2e+19, "distance_to_the_next_conduction_band_of_its_spin_eV": 0.38, "hole_mass_mₑ": 0.72, "hole_masses_by_direction_mₑ": {"in the ab plane": 0.48, "along c": "over 50"}, "hole_density_of_states_mass_mₑ": 2.3, "effective_density_of_valence_states_at_300_K_per_cm3": 8.7e+19, "distance_to_the_next_valence_band_of_its_spin_eV": 0.98}, "ground_state": {"method": "r²SCAN+U", "program": "dft", "energy_above_hull_meV_per_atom": 3, "magnetic_order": "antiferromagnetic"}, "notes_on_the_results": {"notes": ["Holes: 0.48 mₑ in the ab plane and over 64000 along c, with a harmonic mean of 0.72. Their density-of-states mass, with all bands and valleys, is 2.29 mₑ. At the edge's own wavevector, the next band of its spin lies 1.19 eV lower. Among the states within 0.1 eV of the edge, that vertical distance falls to about 0.98 eV.", "The gap of these bands, 1.30 eV, is well under HSE06's, 2.21, but HSE06 can overstate the gaps of such compounds, so either may be the nearer.", "The magnetic cell is twice as large as the crystal's primitive cell. That folds the bands, so the next band can be the same one, brought from another wavevector."]}, "run_times": {"this_property": ["r²SCAN+U single point with band energies, 7 runs (28 atoms, 100 k-points, spin-polarised): from 14 s (bands at 1 k-point) to 2.0 min (bands at 320 k-points) on 16 vCPUs (AMD EPYC), summing to 7.6 min.", "BoltzTraP2, band interpolation and Boltzmann transport (28 atoms, 6 bands, 398 irreducible k-points): 6 s on 4 vCPUs (AMD EPYC).", "Together these used 2.0 vCPU-hours."]}}